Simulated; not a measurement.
{"formula": "RbCoF3", "space_group": "Cmcm", "property": "orbital make-up of the electronic states", "method": {"name": "r²SCAN+U (U = 2.3 eV on Co), with Löwdin's projections of the states", "program": "our DFT code", "known_error": "In our tests on eleven compounds of Cr to Ni, VASP's U, which acts on other orbitals than our DFT code's, gave the d states 1 to 9 points more of the valence edge, in one made the lowest empty state another band's, and moved the d states' centre up by up to 0.4 eV and the anion's p down by up to 0.6 in the five where those were compared, while another choice of orbitals often changes a share by 10 to 60% of itself."}, "notes": ["Our DFT code projects the states on free atoms' orbitals, made orthogonal by Löwdin's method, and our own script averages over energy, so counts and shares are approximate.", "A shell's centre is the mean energy of the middle 80% of its filled states, over all its element's atoms, and its marks are the means around their 10% and 90% points. Its count includes its share of the bonds, so a formally empty shell has one too.", "What a shell has below the lowest energy that is counted, as in the 2s bands of N, O and F, is left out, so its count can be short.", "Energies are from the valence-band top, and states are counted down to −12 eV, or −17 for Rb 4p. A shell may have gaps between its marks, so its centre is a mean and needn't be a level. Weight in a distant band can pull a mark far out, and the centre too.", "The U lowers the filled states of the shell that it acts on and raises the empty ones, so these figures depend on its size.", "The shares of the highest filled and the lowest empty state are means over any states that are degenerate with them. Those within 0.3 eV can differ, since a flatter band nearby can outweigh that state.", "The rest of the states lies in shells that aren't named, such as most elements' outer s, or in no orbital, as between the atoms. Most metals' empty p shells aren't projected on, so their neighbours' counts and shares take in part of that weight.", "These states are calculated without spin–orbit coupling, which would split Rb 4p.", "The remaining notes are on the crystal's structure and ground state.", "The crystal's structure is within 0.1 Å of space group P6_3/mmc.", "In our tests on five chlorides and bromides, the gap in r²SCAN with a U was up to 1.5 eV too narrow. We have tested no fluoride, whose gap may be several eV too narrow.", "r²SCAN+U can choose the wrong magnetic order, or give one to a crystal that really has none.", "With a U, an order of the d orbitals can distort a crystal far more than it really does."], "caution": "The crystal's structure or ground state is in some doubt; see the notes after the results.", "values": {"filled_shells": {"Rb 4p": {"electrons_per_atom": 6.0, "centre_eV": -8.86, "lower_mark_eV": -9.0, "upper_mark_eV": -8.4}, "Co 3d": {"electrons_per_atom": 7.1, "centre_eV": -2.23, "lower_mark_eV": -5.3, "upper_mark_eV": -0.1}, "F 2p": {"electrons_per_atom": 5.8, "centre_eV": -3.62, "lower_mark_eV": -5.4, "upper_mark_eV": -2.0}}, "shares_within_0.3_eV_of_the_valence_band_top_percent": {"Co 3d": 85, "F 2p": 15, "the rest": 1}, "shares_within_0.3_eV_of_the_conduction_band_bottom_percent": {"Co 3d": 96, "F 2p": 3, "the rest": 1}, "shares_of_the_highest_filled_state_percent": {"Co 3d": 88, "F 2p": 12}, "shares_of_the_lowest_empty_state_percent": {"Co 3d": 95, "F 2p": 4, "the rest": 1}, "other_spins_edge_below_the_valence_band_top_eV": 0.11, "other_spins_edge_above_the_conduction_band_bottom_eV": 0.02, "top_and_bottom_have_opposite_spins": false}, "structure": {"cell": {"a": 5.903, "b": 10.235, "c": 14.494}, "sites": [["Rb", "4c", 0, 0.0007, 0.25], ["Rb", "8f", 0, 0.3323, 0.0937], ["Co", "4a", 0, 0, 0], ["Co", "8f", 0, 0.3339, 0.6549], ["F", "4c", 0, 0.5164, 0.25], ["F", "8f", 0, 0.1654, 0.5801], ["F", "8g", 0.2273, 0.7403, 0.25], ["F", "16h", 0.2492, 0.0843, 0.0788]], "relaxed_in": "r²SCAN+U (U = 2.3 eV on Co)", "starting_structure": "a calculated one from the Materials Project"}, "ground_state": {"method": "r²SCAN+U", "program": "our DFT code", "energy_above_hull_meV_per_atom": 9, "magnetic_order": "ferrimagnetic"}, "notes_on_the_results": {"notes": ["The highest energy at which Rb 4p holds most of the states is −8.65 eV, and the next band begins 2.50 eV above that.", "The remaining notes are on the crystal's structure and ground state.", "The crystal's relaxation began in space group P6_3/mmc with 30 atoms in the primitive cell, and didn't keep that symmetry.", "The crystal lies 9 meV per atom above another structure of this formula, one built by analogy with a form of NaCoF₃, in space group Pm-3m.", "The electrons with a U may settle in several states, and this is the lowest that a search found in this cell."]}, "run_times": {"this_property": ["Our DFT code, r²SCAN+U single point with density of states (30 atoms, 75 k-points, 484-point k-mesh for the density of states, spin-polarised): 1.9 min on 16 vCPUs (AMD EPYC)."]}}